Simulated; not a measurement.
{"formula": "Ag4AlF7", "space_group": "C2/m", "property": "refractive index and optical absorption", "method": {"name": "r²SCAN by independent particles, moved to HSE06's gap, without excitons, local fields, phonons or spin–orbit coupling", "program": "dft", "known_error": "In our tests on 54 crystals with direct gaps over 1.2 eV, it missed the refractive index measured below the gap by 3% on average, while Abbe numbers were about a quarter too high, and absorption near the edge was often only half the measured."}, "notes": ["The onsets share the error of HSE06's gap. In our tests on 80 compounds of Cu or Ag, HSE06 missed the measured gap by 0.35 eV on average, and was usually too narrow.", "The remaining notes are on the crystal's structure and ground state.", "r²SCAN puts Cu's and Ag's filled d levels too high, so such a compound's gap is typically 1 to 2 eV too narrow, and can close."], "caution": "Some of these results are doubtful; see the notes after them.", "values": {"refractive_index_at_long_wavelengths": 1.68, "electronic_permittivity": 2.83, "refractive_index_at_589_nm": 1.72, "refractive_index_at_589_nm_by_polarisation": {"along b": 1.69, "nearly perpendicular to the ab plane": 1.71, "at 10° from a": 1.75}, "birefringence_at_long_wavelengths": 0.057, "birefringence_at_589_nm": 0.063, "abbe_number": null, "onset_of_direct_absorption_at_1_per_μm_eV": 3.05, "onset_above_band_gap_eV": 0.53, "onset_of_direct_absorption_at_10_per_μm_eV": 5.34, "direct_absorption_at_589_nm_per_μm": 0, "efficiency_of_an_ideal_solar_cell_0.5_μm_thick_by_direct_absorption_percent": 4.9}, "structure": {"cell": {"a": 16.901, "b": 3.755, "c": 5.454, "beta": 104.97}, "sites": [["Ag", "4i", 0.3061, 0, 0.817], ["Ag", "4i", 0.4108, 0, 0.4538], ["Al", "2a", 0, 0, 0], ["F", "2b", 0, 0.5, 0], ["F", "4i", 0.0581, 0, 0.7716], ["F", "4i", 0.0933, 0, 0.2485], ["F", "4i", 0.274, 0, 0.2447]], "relaxed_in": "r²SCAN", "starting_structure": "a calculated one from the Alexandria database"}, "ground_state": {"method": "r²SCAN", "program": "dft", "energy_above_hull_meV_per_atom": 47, "magnetic_order": "none"}, "notes_on_the_results": {"notes": ["Every transition is moved up by 1.42 eV, which makes the least direct gap 2.52 eV, as in HSE06. That is also its band gap.", "The transition across r²SCAN's least direct gap, at Γ, is forbidden or nearly so: its Kane energy 2|p|²/m is under 0.01 eV. No transition at that point up to 3.0 eV higher has a mean Kane energy of 1 eV.", "Direct absorption that is under 1 per μm, but can still matter in a thick piece, begins at the least direct gap of 2.52 eV.", "Some polarisation reaches 1 per μm at 2.87 eV, and at 3.29 eV all of them do, a spread of 0.41 eV. The first polarisation lies along b and the last at 20° from c, 90° apart.", "Up to 10 eV, the mean ε₂, smoothed, has a peak of 1.8 at 9.0 eV.", "The mean index rises by 0.0365 from 656 to 486 nm, for an Abbe number of 19.7, which doesn't count, since the crystal absorbs at or near those wavelengths.", "Sunlight (AM1.5G) offers 6.0 mA/cm² above the band gap of 2.52 eV, of which a film 500 nm thick on a mirror, with no reflection at its front, absorbs 2.4. With only the radiative loss of a perfect absorber with that gap, a film's efficiency would be 4.9%. That is as uncertain as the absorption near the edge.", "The shift exceeds the gap that it corrects, so the strength of the absorption near the edge is uncertain.", "Spin–orbit coupling, which is left out, narrows the band gap by 0.06 eV, and may move the onsets by as much."]}, "run_times": {"this_property": ["HSE06 single point with band energies (12 atoms, 135 k-points, bands at 5 k-points): 36 s on 16 vCPUs (AMD EPYC).", "r²SCAN single point with independent-particle optics, 2 runs (12 atoms, 135 k-points): 20 s (1 k-point for the optics, 16 empty bands) and 5.5 min (37 empty bands) on 4 vCPUs (AMD EPYC).", "Together these used 33 vCPU-minutes."]}}